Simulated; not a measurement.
{"formula": "Ru2HfSi", "space_group": "Cmcm", "property": "relaxed structure and formation energy", "method": {"name": "r²SCAN", "program": "dft", "known_error": "On alloys and other crystals with few anions or none in our tests, it missed measured formation enthalpies by 0.05 eV per atom and volumes by 1.5% on average. Its competing phases and elements may have used any of our builds. Put on one zero, their energies agreed within 0.13 meV per atom in nine of ten, but about one magnetic run in fifty ended in another state."}, "notes": ["A learned potential took the relaxation's first steps, and DFT finished it. No distortion of lower symmetry was looked for, except any that an order of spins or orbitals brings, so the crystal may be unstable against one.", "The values with spin–orbit coupling rest on a further run, with no atom moved. All the others leave it out.", "The hull is built from a list of measured and predicted phases of these elements, in the same method. Most of those were relaxed by a learned potential and then loosely by DFT, which in a few left the potential's cell as it was.", "In our tests the cohesive energies of 22 transition metals missed by 0.4 eV per atom on average, and a compound carries its elements' errors in proportion.", "The states at the Fermi level are averaged over about 0.1 eV.", "The formation energy is relative to hcp Ru, hcp Hf and diamond Si."], "structure": {"cell": {"a": 3.13, "b": 10.379, "c": 7.336}, "sites": [["Ru", "8f", 0, 0.138, 0.0395], ["Hf", "4c", 0, 0.4614, 0.25], ["Si", "4c", 0, 0.7376, 0.25]], "relaxed_in": "r²SCAN", "before_relaxation": {"source": "a calculated one from the Alexandria database", "space_group": "Cmcm", "cell": {"a": 3.145, "b": 10.446, "c": 7.375}, "sites": [["Ru", "8f", 0, 0.1373, 0.0392], ["Hf", "4c", 0, 0.462, 0.25], ["Si", "4c", 0, 0.7386, 0.25]]}}, "values": {"formation_energy_eV_per_atom": -0.761, "energy_above_hull_meV_per_atom": 83, "cohesive_energy_eV_per_atom": 6.67, "band_gap_eV": 0.0, "states_at_fermi_level_per_eV_per_atom": 0.57, "unenhanced_sommerfeld_coefficient_mJ_per_K2_per_mol_of_atoms": 1.35, "density_g_per_cm3": 11.39, "volume_Å3_per_atom": 14.89, "magnetic_order": "none", "formation_energy_with_spin_orbit_eV_per_atom": -0.763, "band_gap_with_spin_orbit_eV": 0.0, "states_at_fermi_level_with_spin_orbit_per_eV_per_atom": 0.57, "dimensions_of_bonding": 3, "is_polar": false, "nearest_neighbours_Å": {"Ru–Si": 2.43, "Hf–Si": 2.8}, "neighbours": {"Ru": "3 Si (2 at 2.43 and 1 at 2.49 Å), 4 Hf (2 at 2.83 and 2 at 2.86 Å) and 6 Ru at 2.86 to 3.13 Å", "Hf": "3 Si (2 at 2.80 and 1 at 2.87 Å), 8 Ru (4 at 2.83 and 4 at 2.86 Å) and 2 Hf at 3.13 Å", "Si": "6 Ru (4 at 2.43 and 2 at 2.49 Å) and 3 Hf (2 at 2.80 and 1 at 2.87 Å)"}, "shortest_distances_of_other_pairs_Å": {"Si–Si": 3.13}, "lowest_mixture_of_other_formulas": [{"formula": "HfRu", "space_group": "Pm-3m", "share_of_atoms": 0.5, "formation_energy_eV_per_atom": -0.864, "structure_is_from": "the Materials Project"}, {"formula": "RuSi", "space_group": "P2_13", "share_of_atoms": 0.5, "formation_energy_eV_per_atom": -0.66, "structure_is_from": "the Materials Project"}], "energy_above_that_mixture_meV_per_atom": 1}, "notes_on_the_results": {"notes": ["The crystal lies 83 meV per atom above another structure of this formula, one from the Materials Project in space group Fm-3m. That structure has a formation energy of −0.844 eV per atom and 14.5 Å³ per atom, and is listed with 4 atoms in its primitive cell. On its own mesh of k-points, that structure's gap is 0.3 eV in r²SCAN (a full calculation, which looks between those k-points, may find it up to 1 eV narrower, or closed).", "No lower state came from starting with parallel or opposed spins."]}, "run_times": {"relaxation_and_ground_state": ["The learned potential PET-MAD, first guess at the structure, which DFT may not use (8 atoms): 14 s on 4 vCPUs (Intel Xeon).", "r²SCAN single point, 9 runs (8 atoms): from 11 s (288 k-points, light settings) to 53 s (288 k-points, spin-polarised, light settings) on 4 vCPUs (Intel Xeon), summing to 3.7 min.", "r²SCAN single point, 2 runs (16 atoms, 144 k-points, spin-polarised, light settings): 7 to 8 s each on 16 vCPUs (AMD EPYC).", "r²SCAN relaxation (8 atoms, 400 k-points, 7 steps): 6 s on 16 vCPUs (AMD EPYC).", "r²SCAN single point with band energies (8 atoms, 432 k-points, bands at 318 k-points): 5 s on 16 vCPUs (AMD EPYC).", "r²SCAN single point with density of states (8 atoms, 162 k-points, 1,296-point k-mesh for the density of states): 24 s on 4 vCPUs (Intel Xeon).", "r²SCAN+SOC single point with density of states (8 atoms, 162 k-points, 1,296-point k-mesh for the density of states): 12 s on 16 vCPUs (AMD EPYC).", "Together these used 28 vCPU-minutes."]}}